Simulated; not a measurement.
{"material": "amorphous Si₀.₈Zr₀.₂O₂ on Ga₂AsSb", "family": "amorphous insulators on silicon, germanium and other cubic channels", "design": {"channel": "Ga2AsSb", "host": "Si", "guest": "Zr", "share": 0.2, "nitrogen": 0}, "what": "one periodic stack of amorphous Si₀.₈Zr₀.₂O₂ and Ga₂AsSb(001), with two interfaces", "formula": "Ga48Zr10As20O112Sb20Si40", "method": "A stack is periodic, with two abrupt interfaces on Ga₂AsSb(001), and has no native oxide, interlayer, hydrogen or fixed charge. Both of the channel's faces end in Ga. The insulator has just enough extra anions to take the electrons of the faces' cut bonds. The channel is an unstrained, ordered cell of eight atoms, and not a random alloy. The insulator was melted and quenched between the faces by the learned potential PET-MAD, with every mass set to 25 u, under restraints that keep the channel whole, its back bonds free of anions, the anions apart and the film unpolarised. Then r²SCAN relaxed it for up to about eight steps at one k-point, with the channel's inner planes held, and lined up the two sides by the potentials at their atoms. The insulator's edges are medians over 6 cells of the glass alone, which PET-MAD quenched and r²SCAN relaxed. They are from PBE0 with 1/ε∞ of exact exchange, in one snapshot of PET-MAD's zero-point and 300 K vibrations. The channel's edges are HSE06's at r²SCAN's lattice, with the valence edge raised as spin–orbit coupling raises r²SCAN's. The code is our DFT code, but for the channel's lattice and spin–orbit shift and the glass's ε∞, which are VASP's.", "check_against_measurements": {"summary": "This method failed its check, against internal photoemission from one group on 12 channels and photoemission from seven groups on silicon. Between channels, a change in the insulator's conduction edge over the channel's valence edge was 0.68 eV off (root mean square), where 0.5 was allowed and predicting no change gives 0.70. A change of insulator was 0.69 eV off for electrons, against 0.64, and 0.87 for holes, against 0.92. Without silica, both were about twice as far off as predicting no change. Against internal photoemission, the conduction edges of insulators other than silica lay 0.5 eV too low on silicon, on average, and 0.5 eV too high on germanium. Barriers for holes were 0.7 eV too high on average, and Al₂O₃'s and HfO₂'s on silicon 0.9 to 2.3 eV too high. Nine of the alloy channels weren't compared, SiGe among them. The channel's gap, which the barrier for electrons subtracts, is unchecked, as are the density, the permittivity and the bonds.", "properties": {}}, "caveats": ["The potential feels no long-range field, and it sets where the ions near the interface end up, and so the interface's dipole. Melting eight pairs again in r²SCAN moved their mean barriers by up to 0.7 eV, and the standard errors leave that out.", "A stack has a gap if r²SCAN gives it over 0.3 eV at its one k-point. The others are averaged in, and the mean is unsound if they are the majority.", "By our own rule, a cell is partly crystallised if its cations' strongest Bragg peak is over half a perfect crystal's. Glassy ones have 0.15 to 0.4 of it, and some lie between.", "The hybrid's gaps of these glasses can miss those of real films by about 2 eV either way. Silica's is 9.9 eV against a measured 8.9 (Afanas'ev and Stesmans, 2000)."], "this_stack": {"electron_barrier_ev": 3.652, "hole_barrier_ev": 4.924, "r2scan_gap_at_one_k_point_ev": 1.347}, "mean_of_all_stacks": {"electron_barrier_ev": 3.943, "hole_barrier_ev": 4.633, "percent_with_a_gap": 100.0}, "partly_crystallised": false, "strongest_bragg_peak_of_the_cations": 0.179, "mean_atom_of_the_channel_faces": {"bonds_to_insulator_anions": 1.875, "bonds_to_insulator_cations": 0.062, "bonds_along_the_face": 0.0, "share_with_under_four_bonds": 0.125}, "largest_force_left_ev_angstrom": 0.059, "quench_ps": 13.8, "structure_from_learned_potential": {"lattice_angstrom": [[11.814, 0.0, 0.0], [0.0, 11.814, 0.0], [0.0, 0.0, 33.858]], "sites_fractional": [["Ga", 0.9796, 0.9687, 0.4354], ["Ga", 0.2942, 0.2918, 0.4437], ["Ga", 0.9926, 0.4971, 0.4224], ["Ga", 0.2555, 0.777, 0.4298], ["Ga", 0.4576, 0.9586, 0.4208], ["Ga", 0.782, 0.2967, 0.4379], ["Ga", 0.5172, 0.4732, 0.4388], ["Ga", 0.7287, 0.7982, 0.4427], ["As", 0.1391, 0.3771, 0.3942], ["Sb", 0.3711, 0.1405, 0.3932], ["As", 0.1173, 0.879, 0.3886], ["Sb", 0.388, 0.6245, 0.3975], ["As", 0.6403, 0.3795, 0.3904], ["Sb", 0.8776, 0.1321, 0.3967], ["As", 0.6238, 0.8818, 0.388], ["Sb", 0.8571, 0.6499, 0.3952], ["Ga", 0.0147, 0.2529, 0.3507], ["Ga", 0.2382, 0.0067, 0.349], ["Ga", 0.0076, 0.7498, 0.348], ["Ga", 0.2511, 0.5081, 0.3511], ["Ga", 0.5163, 0.2533, 0.3491], ["Ga", 0.7456, 0.0116, 0.3488], ["Ga", 0.5065, 0.7441, 0.3486], ["Ga", 0.7446, 0.5097, 0.3481], ["As", 0.125, 0.125, 0.3053], ["Sb", 0.375, 0.375, 0.3053], ["As", 0.125, 0.625, 0.3053], ["Sb", 0.375, 0.875, 0.3053], ["As", 0.625, 0.125, 0.3053], ["Sb", 0.875, 0.375, 0.3053], ["As", 0.625, 0.625, 0.3053], ["Sb", 0.875, 0.875, 0.3053], ["Ga", 0.0087, 0.0, 0.2617], ["Ga", 0.2413, 0.25, 0.2617], ["Ga", 0.0087, 0.5, 0.2617], ["Ga", 0.2413, 0.75, 0.2617], ["Ga", 0.5087, 0.0, 0.2617], ["Ga", 0.7413, 0.25, 0.2617], ["Ga", 0.5087, 0.5, 0.2617], ["Ga", 0.7413, 0.75, 0.2617], ["As", 0.125, 0.375, 0.2181], ["Sb", 0.375, 0.125, 0.2181], ["As", 0.125, 0.875, 0.2181], ["Sb", 0.375, 0.625, 0.2181], ["As", 0.625, 0.375, 0.2181], ["Sb", 0.875, 0.125, 0.2181], ["As", 0.625, 0.875, 0.2181], ["Sb", 0.875, 0.625, 0.2181], ["Ga", 0.0087, 0.25, 0.1745], ["Ga", 0.2413, 0.0, 0.1745], ["Ga", 0.0087, 0.75, 0.1745], ["Ga", 0.2413, 0.5, 0.1745], ["Ga", 0.5087, 0.25, 0.1745], ["Ga", 0.7413, 0.0, 0.1745], ["Ga", 0.5087, 0.75, 0.1745], ["Ga", 0.7413, 0.5, 0.1745], ["As", 0.125, 0.125, 0.1308], ["Sb", 0.375, 0.375, 0.1308], ["As", 0.125, 0.625, 0.1308], ["Sb", 0.375, 0.875, 0.1308], ["As", 0.625, 0.125, 0.1308], ["Sb", 0.875, 0.375, 0.1308], ["As", 0.625, 0.625, 0.1308], ["Sb", 0.875, 0.875, 0.1308], ["Ga", 0.0113, 0.0093, 0.0878], ["Ga", 0.2489, 0.2431, 0.0847], ["Ga", 0.0089, 0.5049, 0.0895], ["Ga", 0.243, 0.7491, 0.0856], ["Ga", 0.5023, 0.0011, 0.0832], ["Ga", 0.744, 0.2459, 0.0882], ["Ga", 0.5055, 0.5013, 0.0846], ["Ga", 0.7415, 0.7446, 0.0897], ["As", 0.1232, 0.3832, 0.047], ["Sb", 0.375, 0.1255, 0.0327], ["As", 0.1267, 0.8858, 0.0465], ["Sb", 0.3893, 0.6398, 0.037], ["As", 0.634, 0.3677, 0.0431], ["Sb", 0.8863, 0.1408, 0.0433], ["As", 0.6265, 0.8594, 0.0469], ["Sb", 0.8835, 0.6332, 0.0462], ["Ga", 0.9836, 0.307, 0.9999], ["Ga", 0.2446, 0.9682, 0.9927], ["Ga", 0.973, 0.8048, 0.0073], ["Ga", 0.2489, 0.4973, 0.0066], ["Ga", 0.564, 0.2186, 0.9965], ["Ga", 0.7671, 0.9746, 0.0136], ["Ga", 0.5691, 0.7219, 0.9912], ["Ga", 0.7463, 0.5097, 0.0061], ["O", 0.7097, 0.2936, 0.4848], ["O", 0.1281, 0.523, 0.7255], ["O", 0.1006, 0.842, 0.6829], ["O", 0.1486, 0.2616, 0.6252], ["Si", 0.996, 0.2617, 0.7439], ["Si", 0.3416, 0.961, 0.8599], ["O", 0.8618, 0.8877, 0.9846], ["O", 0.053, 0.3666, 0.7747], ["Si", 0.7294, 0.2908, 0.7466], ["O", 0.6024, 0.4928, 0.483], ["O", 0.8441, 0.8998, 0.4632], ["O", 0.7519, 0.7162, 0.8969], ["O", 0.7914, 0.5978, 0.8351], ["O", 0.2432, 0.472, 0.9547], ["O", 0.9498, 0.1598, 0.7074], ["O", 0.98, 0.5883, 0.4839], ["O", 0.7404, 0.0209, 0.9197], ["O", 0.0149, 0.4847, 0.6603], ["O", 0.3429, 0.1001, 0.8609], ["O", 0.0607, 0.0281, 0.4755], ["O", 0.6602, 0.0739, 0.991], ["O", 0.4093, 0.9875, 0.5826], ["Zr", 0.2887, 0.3525, 0.6169], ["Si", 0.7367, 0.5889, 0.8803], ["Si", 0.9907, 0.8408, 0.6538], ["O", 0.6164, 0.8908, 0.7799], ["Si", 0.6591, 0.9022, 0.6623], ["O", 0.0224, 0.416, 0.5296], ["Si", 0.0924, 0.8554, 0.5648], ["O", 0.6787, 0.0396, 0.6618], ["O", 0.4329, 0.9347, 0.8244], ["Si", 0.1158, 0.4957, 0.5541], ["O", 0.0734, 0.2304, 0.9653], ["O", 0.06, 0.1386, 0.8925], ["O", 0.0602, 0.7303, 0.9719], ["O", 0.5363, 0.7867, 0.9443], ["Zr", 0.1726, 0.6571, 0.8495], ["O", 0.2392, 0.4359, 0.6649], ["O", 0.4137, 0.5548, 0.8439], ["O", 0.5197, 0.0103, 0.9349], ["O", 0.1414, 0.0429, 0.653], ["O", 0.1185, 0.1727, 0.5325], ["O", 0.0099, 0.6857, 0.8361], ["Si", 0.5563, 0.8734, 0.8234], ["O", 0.3676, 0.8886, 0.977], ["Si", 0.9258, 0.4662, 0.5008], ["O", 0.911, 0.3984, 0.4575], ["O", 0.7212, 0.8353, 0.6282], ["O", 0.4363, 0.8486, 0.5242], ["O", 0.1576, 0.5246, 0.8043], ["O", 0.0504, 0.1631, 0.7717], ["O", 0.9036, 0.421, 0.9701], ["O", 0.8052, 0.4889, 0.9044], ["Si", 0.3415, 0.9258, 0.5464], ["O", 0.44, 0.6287, 0.7717], ["O", 0.0055, 0.3593, 0.9044], ["Si", 0.4508, 0.8921, 0.9392], ["O", 0.6202, 0.7772, 0.5604], ["O", 0.5023, 0.3125, 0.6953], ["O", 0.9156, 0.9545, 0.6657], ["Si", 0.6806, 0.4097, 0.5088], ["O", 0.3145, 0.1906, 0.5722], ["O", 0.3102, 0.9114, 0.6793], ["O", 0.8182, 0.8713, 0.5599], ["O", 0.4581, 0.3663, 0.6039], ["O", 0.6484, 0.5957, 0.9796], ["O", 0.0422, 0.5698, 0.5842], ["Si", 0.2552, 0.1614, 0.5283], ["Si", 0.1814, 0.9516, 0.686], ["O", 0.6799, 0.4059, 0.7263], ["O", 0.8027, 0.6624, 0.5889], ["Si", 0.2737, 0.4249, 0.912], ["O", 0.8304, 0.8156, 0.7735], ["O", 0.9515, 0.5715, 0.7743], ["O", 0.2107, 0.301, 0.9053], ["O", 0.8018, 0.4735, 0.5194], ["Si", 0.0305, 0.0758, 0.5189], ["Si", 0.0366, 0.718, 0.9259], ["O", 0.1713, 0.5808, 0.5214], ["O", 0.8961, 0.1096, 0.5198], ["O", 0.6642, 0.2767, 0.6204], ["Si", 0.4953, 0.4704, 0.8685], ["O", 0.0357, 0.9459, 0.7866], ["Zr", 0.5446, 0.1512, 0.6832], ["Si", 0.5661, 0.306, 0.5854], ["Si", 0.9272, 0.4654, 0.9242], ["O", 0.6236, 0.773, 0.4816], ["O", 0.2391, 0.0728, 0.7945], ["O", 0.3803, 0.4132, 0.4454], ["O", 0.1432, 0.7259, 0.4623], ["O", 0.409, 0.4263, 0.9035], ["O", 0.9666, 0.4665, 0.841], ["O", 0.3005, 0.7284, 0.8222], ["O", 0.2055, 0.931, 0.8581], ["Si", 0.425, 0.1201, 0.5912], ["O", 0.5304, 0.7394, 0.8293], ["O", 0.628, 0.3769, 0.5514], ["O", 0.5261, 0.8771, 0.6581], ["Si", 0.089, 0.6714, 0.5004], ["Si", 0.4216, 0.6663, 0.8167], ["O", 0.6075, 0.5399, 0.8805], ["O", 0.4337, 0.1471, 0.6377], ["O", 0.3831, 0.8884, 0.8976], ["Si", 0.5415, 0.4204, 0.7222], ["Zr", 0.7977, 0.9728, 0.5167], ["O", 0.9258, 0.7225, 0.6586], ["O", 0.6507, 0.263, 0.7851], ["O", 0.1653, 0.0141, 0.7278], ["Si", 0.574, 0.8386, 0.5205], ["O", 0.2943, 0.0308, 0.5196], ["O", 0.6447, 0.9088, 0.8567], ["Zr", 0.8219, 0.0476, 0.7056], ["O", 0.8636, 0.3012, 0.7533], ["Si", 0.086, 0.249, 0.9193], ["O", 0.1611, 0.9818, 0.9472], ["Si", 0.1173, 0.4426, 0.6866], ["Zr", 0.7839, 0.8816, 0.8875], ["Si", 0.5236, 0.3055, 0.7985], ["O", 0.6004, 0.2138, 0.9431], ["O", 0.7056, 0.1873, 0.7142], ["O", 0.5346, 0.1782, 0.5699], ["O", 0.2044, 0.4962, 0.877], ["O", 0.432, 0.2029, 0.7983], ["Zr", 0.1138, 0.3833, 0.8402], ["O", 0.4517, 0.7808, 0.7189], ["Zr", 0.0432, 0.1773, 0.6549], ["Si", 0.7401, 0.7798, 0.5846], ["O", 0.9909, 0.5873, 0.9195], ["Si", 0.7047, 0.8184, 0.7531], ["O", 0.4867, 0.3996, 0.7658], ["O", 0.5297, 0.3625, 0.8418], ["O", 0.8158, 0.4432, 0.6201], ["Si", 0.122, 0.0464, 0.7714], ["O", 0.6462, 0.6972, 0.7435], ["O", 0.0457, 0.7643, 0.5321], ["O", 0.2316, 0.8555, 0.5618], ["Si", 0.6354, 0.0793, 0.9426], ["O", 0.0754, 0.3112, 0.703], ["O", 0.6313, 0.9666, 0.5163], ["O", 0.8772, 0.9341, 0.8398], ["O", 0.2352, 0.2766, 0.8249], ["O", 0.4777, 0.0215, 0.7125], ["Si", 0.7938, 0.3152, 0.6236], ["O", 0.5151, 0.5496, 0.7072], ["O", 0.0427, 0.8356, 0.6084], ["O", 0.885, 0.2204, 0.6292], ["Si", 0.313, 0.1656, 0.8196], ["Si", 0.0692, 0.5031, 0.7673], ["O", 0.7144, 0.8808, 0.7081], ["O", 0.0421, 0.9763, 0.5514], ["Si", 0.923, 0.5853, 0.822], ["O", 0.9675, 0.8333, 0.9085], ["O", 0.1549, 0.7297, 0.9017], ["Si", 0.8974, 0.9296, 0.7924], ["Zr", 0.0895, 0.9666, 0.898], ["O", 0.3571, 0.8808, 0.4474], ["O", 0.2202, 0.4289, 0.5726], ["Si", 0.4377, 0.8985, 0.6945], ["Si", 0.5136, 0.6653, 0.7342], ["O", 0.8392, 0.0229, 0.7627], ["Zr", 0.922, 0.5857, 0.6239], ["O", 0.2935, 0.2435, 0.494]]}, "structure_after_r2scan": {"lattice_angstrom": [[11.814, 0.0, 0.0], [0.0, 11.814, 0.0], [0.0, 0.0, 33.858]], "sites_fractional": [["Ga", 0.9774, 0.9676, 0.4325], ["Ga", 0.2844, 0.2847, 0.4459], ["Ga", 0.9869, 0.4865, 0.4216], ["Ga", 0.2514, 0.7638, 0.4293], ["Ga", 0.4515, 0.9507, 0.4218], ["Ga", 0.7693, 0.2805, 0.4348], ["Ga", 0.51, 0.4624, 0.4426], ["Ga", 0.7362, 0.7882, 0.44], ["As", 0.1373, 0.3725, 0.3946], ["Sb", 0.3682, 0.1357, 0.3953], ["As", 0.1165, 0.8725, 0.3889], ["Sb", 0.3895, 0.6162, 0.3986], ["As", 0.6316, 0.3756, 0.3908], ["Sb", 0.871, 0.1246, 0.3937], ["As", 0.6197, 0.877, 0.3887], ["Sb", 0.8577, 0.6415, 0.3942], ["Ga", 0.0126, 0.2497, 0.3504], ["Ga", 0.2373, 0.0047, 0.3495], ["Ga", 0.0054, 0.7466, 0.3474], ["Ga", 0.2492, 0.5052, 0.3511], ["Ga", 0.511, 0.2483, 0.3494], ["Ga", 0.7392, 0.0055, 0.3479], ["Ga", 0.5036, 0.74, 0.3488], ["Ga", 0.7395, 0.5045, 0.3482], ["As", 0.125, 0.125, 0.3053], ["Sb", 0.375, 0.375, 0.3053], ["As", 0.125, 0.625, 0.3053], ["Sb", 0.375, 0.875, 0.3053], ["As", 0.625, 0.125, 0.3053], ["Sb", 0.875, 0.375, 0.3053], ["As", 0.625, 0.625, 0.3053], ["Sb", 0.875, 0.875, 0.3053], ["Ga", 0.0087, 0.0, 0.2617], ["Ga", 0.2413, 0.25, 0.2617], ["Ga", 0.0087, 0.5, 0.2617], ["Ga", 0.2413, 0.75, 0.2617], ["Ga", 0.5087, 0.0, 0.2617], ["Ga", 0.7413, 0.25, 0.2617], ["Ga", 0.5087, 0.5, 0.2617], ["Ga", 0.7413, 0.75, 0.2617], ["As", 0.125, 0.375, 0.2181], ["Sb", 0.375, 0.125, 0.2181], ["As", 0.125, 0.875, 0.2181], ["Sb", 0.375, 0.625, 0.2181], ["As", 0.625, 0.375, 0.2181], ["Sb", 0.875, 0.125, 0.2181], ["As", 0.625, 0.875, 0.2181], ["Sb", 0.875, 0.625, 0.2181], ["Ga", 0.0087, 0.25, 0.1745], ["Ga", 0.2413, 0.0, 0.1745], ["Ga", 0.0087, 0.75, 0.1745], ["Ga", 0.2413, 0.5, 0.1745], ["Ga", 0.5087, 0.25, 0.1745], ["Ga", 0.7413, 0.0, 0.1745], ["Ga", 0.5087, 0.75, 0.1745], ["Ga", 0.7413, 0.5, 0.1745], ["As", 0.125, 0.125, 0.1308], ["Sb", 0.375, 0.375, 0.1308], ["As", 0.125, 0.625, 0.1308], ["Sb", 0.375, 0.875, 0.1308], ["As", 0.625, 0.125, 0.1308], ["Sb", 0.875, 0.375, 0.1308], ["As", 0.625, 0.625, 0.1308], ["Sb", 0.875, 0.875, 0.1308], ["Ga", 0.0144, 0.0049, 0.0882], ["Ga", 0.2505, 0.2407, 0.0844], ["Ga", 0.011, 0.5035, 0.0899], ["Ga", 0.2467, 0.7443, 0.0854], ["Ga", 0.5035, 0.9995, 0.0832], ["Ga", 0.7443, 0.2444, 0.0887], ["Ga", 0.5067, 0.4978, 0.0838], ["Ga", 0.7435, 0.742, 0.0903], ["As", 0.1224, 0.3789, 0.047], ["Sb", 0.3765, 0.1212, 0.0314], ["As", 0.1275, 0.8779, 0.0467], ["Sb", 0.3912, 0.6326, 0.0345], ["As", 0.6352, 0.362, 0.0421], ["Sb", 0.8819, 0.131, 0.0447], ["As", 0.6255, 0.8535, 0.0475], ["Sb", 0.8826, 0.6283, 0.0472], ["Ga", 0.9791, 0.294, 0.0036], ["Ga", 0.2496, 0.9574, 0.9941], ["Ga", 0.9741, 0.7945, 0.0074], ["Ga", 0.2486, 0.4878, 0.0048], ["Ga", 0.5672, 0.2105, 0.9957], ["Ga", 0.7667, 0.9654, 0.0132], ["Ga", 0.5767, 0.7123, 0.9921], ["Ga", 0.7562, 0.4967, 0.0058], ["O", 0.7023, 0.2682, 0.4827], ["O", 0.1151, 0.4859, 0.7235], ["O", 0.1014, 0.8066, 0.6739], ["O", 0.1415, 0.2266, 0.623], ["Si", 0.9912, 0.2205, 0.7416], ["Si", 0.3346, 0.9292, 0.8613], ["O", 0.8654, 0.8815, 0.9848], ["O", 0.0492, 0.3247, 0.7724], ["Si", 0.7258, 0.2462, 0.7458], ["O", 0.5986, 0.4695, 0.4871], ["O", 0.8523, 0.8866, 0.4622], ["O", 0.738, 0.6839, 0.8922], ["O", 0.7774, 0.5472, 0.8338], ["O", 0.2396, 0.4496, 0.9535], ["O", 0.9428, 0.1227, 0.7053], ["O", 0.9797, 0.5542, 0.4816], ["O", 0.7252, 0.9975, 0.918], ["O", 0.0102, 0.4547, 0.6566], ["O", 0.34, 0.0682, 0.8605], ["O", 0.0565, 0.0544, 0.4681], ["O", 0.6569, 0.0617, 0.9901], ["O", 0.4009, 0.9558, 0.579], ["Zr", 0.2823, 0.3173, 0.6149], ["Si", 0.7218, 0.5538, 0.8787], ["Si", 0.9965, 0.8178, 0.6432], ["O", 0.6054, 0.8515, 0.7792], ["Si", 0.6547, 0.86, 0.6599], ["O", 0.0251, 0.3686, 0.5206], ["Si", 0.0906, 0.8297, 0.5542], ["O", 0.6781, 0.9971, 0.6592], ["O", 0.4165, 0.895, 0.8237], ["Si", 0.1126, 0.4481, 0.5473], ["O", 0.0685, 0.2166, 0.9687], ["O", 0.0426, 0.1172, 0.8966], ["O", 0.0571, 0.7144, 0.9716], ["O", 0.5533, 0.79, 0.9464], ["Zr", 0.1539, 0.6265, 0.8478], ["O", 0.2321, 0.3986, 0.6636], ["O", 0.4073, 0.5081, 0.838], ["O", 0.5055, 0.0071, 0.9358], ["O", 0.1486, 0.0221, 0.662], ["O", 0.1197, 0.1198, 0.5405], ["O", 0.9894, 0.6427, 0.8348], ["Si", 0.5403, 0.8342, 0.822], ["O", 0.3683, 0.871, 0.9779], ["Si", 0.923, 0.4298, 0.4967], ["O", 0.8998, 0.3771, 0.4523], ["O", 0.7174, 0.7873, 0.6276], ["O", 0.445, 0.8299, 0.5188], ["O", 0.1461, 0.4887, 0.8022], ["O", 0.0521, 0.1199, 0.7668], ["O", 0.8853, 0.4096, 0.975], ["O", 0.7895, 0.4619, 0.9064], ["Si", 0.3458, 0.9062, 0.5381], ["O", 0.4255, 0.5935, 0.7679], ["O", 0.9843, 0.3379, 0.9108], ["Si", 0.4522, 0.8811, 0.9405], ["O", 0.6167, 0.7467, 0.5582], ["O", 0.4997, 0.2707, 0.6953], ["O", 0.9187, 0.9252, 0.6598], ["Si", 0.6789, 0.3804, 0.5092], ["O", 0.313, 0.1627, 0.5718], ["O", 0.3087, 0.8726, 0.6794], ["O", 0.8226, 0.8272, 0.5611], ["O", 0.4533, 0.3317, 0.6033], ["O", 0.6624, 0.5913, 0.9799], ["O", 0.0277, 0.5145, 0.5763], ["Si", 0.2516, 0.1382, 0.5278], ["Si", 0.1802, 0.9107, 0.6873], ["O", 0.6784, 0.3629, 0.7261], ["O", 0.7858, 0.6142, 0.5857], ["Si", 0.2623, 0.4004, 0.9106], ["O", 0.82, 0.7781, 0.7729], ["O", 0.9374, 0.5235, 0.7732], ["O", 0.1902, 0.2808, 0.9036], ["O", 0.8047, 0.4371, 0.5193], ["Si", 0.0253, 0.058, 0.5141], ["Si", 0.0254, 0.6953, 0.9264], ["O", 0.172, 0.5369, 0.5169], ["O", 0.8935, 0.0897, 0.5226], ["O", 0.6536, 0.2369, 0.6218], ["Si", 0.4855, 0.4294, 0.8658], ["O", 0.0227, 0.9107, 0.7917], ["Zr", 0.5445, 0.1124, 0.6804], ["Si", 0.5618, 0.2717, 0.5847], ["Si", 0.9093, 0.4452, 0.9279], ["O", 0.6348, 0.7523, 0.4792], ["O", 0.2313, 0.0324, 0.7954], ["O", 0.3752, 0.4016, 0.4521], ["O", 0.1434, 0.6987, 0.4617], ["O", 0.3962, 0.3908, 0.9006], ["O", 0.9594, 0.4206, 0.8402], ["O", 0.2884, 0.6871, 0.821], ["O", 0.1978, 0.9034, 0.8626], ["Si", 0.4213, 0.0866, 0.5891], ["O", 0.5157, 0.6998, 0.8271], ["O", 0.6327, 0.3412, 0.5527], ["O", 0.5212, 0.8404, 0.6545], ["Si", 0.0915, 0.633, 0.4979], ["Si", 0.4083, 0.6248, 0.8136], ["O", 0.5932, 0.5031, 0.8796], ["O", 0.4319, 0.1069, 0.6359], ["O", 0.3846, 0.8636, 0.8991], ["Si", 0.5405, 0.379, 0.7217], ["Zr", 0.8141, 0.9397, 0.519], ["O", 0.9364, 0.6969, 0.6416], ["O", 0.6449, 0.2172, 0.7838], ["O", 0.1584, 0.9389, 0.7329], ["Si", 0.583, 0.8148, 0.5181], ["O", 0.3115, 0.0204, 0.5135], ["O", 0.6223, 0.8743, 0.8567], ["Zr", 0.8194, 0.0068, 0.7019], ["O", 0.8593, 0.2561, 0.754], ["Si", 0.0685, 0.2303, 0.9221], ["O", 0.1585, 0.9632, 0.9493], ["Si", 0.1084, 0.4076, 0.6839], ["Zr", 0.7623, 0.8527, 0.8868], ["Si", 0.5193, 0.2636, 0.7974], ["O", 0.6031, 0.2033, 0.942], ["O", 0.7039, 0.1454, 0.7123], ["O", 0.5306, 0.1452, 0.5681], ["O", 0.1954, 0.4703, 0.8749], ["O", 0.4247, 0.1635, 0.7961], ["Zr", 0.1122, 0.3489, 0.8384], ["O", 0.4545, 0.7413, 0.7153], ["Zr", 0.0375, 0.1419, 0.6531], ["Si", 0.7358, 0.7385, 0.5826], ["O", 0.9719, 0.5668, 0.9226], ["Si", 0.6948, 0.78, 0.7522], ["O", 0.4862, 0.3611, 0.7655], ["O", 0.525, 0.3184, 0.8412], ["O", 0.806, 0.4031, 0.6228], ["Si", 0.1151, 0.9998, 0.7725], ["O", 0.6399, 0.6561, 0.7442], ["O", 0.0488, 0.7141, 0.5334], ["O", 0.2275, 0.8408, 0.5478], ["Si", 0.6281, 0.0664, 0.9418], ["O", 0.064, 0.2766, 0.6999], ["O", 0.6475, 0.9388, 0.518], ["O", 0.8501, 0.9015, 0.8383], ["O", 0.2301, 0.2392, 0.8239], ["O", 0.4806, 0.9821, 0.7103], ["Si", 0.7839, 0.275, 0.6241], ["O", 0.5146, 0.5076, 0.7062], ["O", 0.0537, 0.8451, 0.5996], ["O", 0.8744, 0.1794, 0.6287], ["Si", 0.3072, 0.1276, 0.8185], ["Si", 0.0583, 0.4621, 0.7654], ["O", 0.7074, 0.8391, 0.7065], ["O", 0.0203, 0.9244, 0.5289], ["Si", 0.9091, 0.537, 0.8209], ["O", 0.9588, 0.8107, 0.9087], ["O", 0.1409, 0.6945, 0.9002], ["Si", 0.8835, 0.8933, 0.7921], ["Zr", 0.0805, 0.9464, 0.9018], ["O", 0.3483, 0.8721, 0.4471], ["O", 0.2146, 0.3869, 0.5694], ["Si", 0.4374, 0.8602, 0.6921], ["Si", 0.5088, 0.6247, 0.7324], ["O", 0.835, 0.9833, 0.7592], ["Zr", 0.9151, 0.5445, 0.6172], ["O", 0.2604, 0.2344, 0.4958]]}, "definitions": "The barrier for holes is the channel's valence edge less the insulator's, and that for electrons is the insulator's conduction edge less the channel's. By our own rule, the glass's valence edge passes over one filled level for every 20 anions, which in oxides usually puts it 0.2 to 0.7 eV under the highest, and with nitrogen can put it further. Its conduction edge passes over up to as many empty levels that are spread over fewer than ten atoms.", "run_times": ["r²SCAN and HSE06 on the channel's crystal in our DFT code (8 atoms): 91 s on 16 vCPUs (AMD EPYC).", "melt, quench and vibrations of the glass with PET-MAD, 6 runs (105 atoms): 2,096 to 2,919 s each on 4 vCPUs (AMD EPYC).", "r²SCAN relaxation of the glass in our DFT code, 6 runs (105 atoms): 147 to 298 s each on 16 vCPUs (AMD EPYC, Intel Xeon).", "levels of the glass in our DFT code, once with HSE06 and twice with dielectric-dependent PBE0, 6 runs (105 atoms): 172 to 448 s each on 16 vCPUs (AMD EPYC, Intel Xeon).", "melt and quench of the insulator on the channel with PET-MAD, 10 runs (250 atoms): 968 to 1,474 s each on 16 vCPUs (AMD EPYC).", "r²SCAN relaxation of the stack in our DFT code, 10 runs (250 atoms): 238 to 659 s each on 16 vCPUs (AMD EPYC, Intel Xeon)."]}